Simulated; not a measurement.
{"step": "AlF3* → AlF2* + F*", "face": "Rh(100)", "about": "Part of a network of reactions for the thermal atomic layer deposition of Rh on itself. The slab was cut from the crystal at rev-vdW-DF2's lattice (a = 3.811 Å), and is 7.6 Å thick, with its lowest 60% of atoms held. In rev-vdW-DF2 its surface energy is 14% above that of the lowest face that was tried, (111). In rev-vdW-DF2's tests of this slab with Cl, CO and an adatom, a finer k-mesh than the energies' moved an energy of adsorption by up to 0.01 eV (0.6%), a wider cell (where the site was the same) by 0.007 eV (0.4%), and more held layers by 0.02 eV (1.1%), where the percentages are of those energies' mean size.", "method": "Plane-wave PAW DFT in our DFT code. rev-vdW-DF2 made the structures and vibrations, from starts that learned potentials proposed, and r²SCAN+rVV10, optB88-vdW and RPBE are single points on those structures. optB88-vdW is close kin to rev-vdW-DF2, so their agreement shows little, and RPBE has no dispersion, so it binds large fragments too weakly. A star marks what is adsorbed. Each fragment is alone in its cell on a clean face, where a film that grows is crowded and rough. Energies are electronic, with no zero-point energy unless they say so. The slab is Rh80, with its lowest 48 atoms held, in a cell of 1.16 nm² by 25 Å, with a dipole correction. Its k-mesh is 2×2 shifted for structures and 3×3 for energies, which are extrapolated from a Gaussian smearing of 0.2 eV. Each energy had a search for lower electronic states. rev-vdW-DF2's also tested for a magnet, and the other methods have spin only where it found one. Wavenumbers are with the slab held still, so by the reduced mass the stretch of a bond to one of its atoms is too low, by up to about half where that atom is much the lighter. Reactants and products are each at their lowest found, and apart, from runs that aren't among those timed here. Free molecules and solids were relaxed in rev-vdW-DF2 too, in cells and meshes of their own, and each method has one cutoff for them and the slab. Atoms count as bonded within 1.22 times the sum of their covalent radii plus 0.1 Å, and hollows of different stacking aren't told apart.", "search": "The learned potential PET-MAD began 18 scans and 40 guesses with the bonds half made, and refined the lowest, which it also tried at 24 other places. Another learned potential climbed from 32 copies of the lowest tops. DFT tried 3 of the lowest paths, and a lower one may exist. Moves between sites and conformers are taken to be faster than the step. One calculator jumped between all these structures, which is the likely cause of any warning on its trajectory's energy.", "known_errors": ["Against 15 barriers of small molecules on Ru, Rh, Ir and NiAl, derived from measurements (three are those of functionals that match molecular beams, one of them RPBE), the mean absolute error was 0.41 eV (46% of the mean size) in rev-vdW-DF2, 0.50 (55%) in r²SCAN+rVV10, 0.35 (39%) in optB88-vdW and 0.16 (18%) in RPBE. On average rev-vdW-DF2 put the 7 from the gas 0.56 eV (77%) too low, the 5 splittings on the surface 0.29 eV (31%) too low and the 3 recombinations 0.28 eV (22%) too high. In rev-vdW-DF2, 29 differences between them of over 0.2 eV (0.87 on average) were 58% off, and 86% had the right sign. So rev-vdW-DF2 missed our pass mark (0.2 eV and 25%, with differences under 50% off and 85% right in sign). RPBE met it. Trends between faces are barely tested. No measured case had a halogen, a precursor or a large ligand, or was on Mo or a silicide.", "In all 26 whole reactions that were checked against tabulated enthalpies (of metal halides, carbonyls and RuO₄), all four methods put the way from the gaseous precursor to the film too far uphill, by a mean 1.6 to 1.9 eV a molecule (47% to 57% of the mean size). Their spread doesn't show this error, and how it's shared among the steps is unknown.", "A random 162 steps were searched again on PET-MAD alone, about three times as hard and from another seed. In rev-vdW-DF2 its top was over 0.1 eV lower (about 14% of a typical barrier) in 24, and that much higher in 11. Only 10 of the lower ones were converged saddles that lead to the products, and those were at most 0.5 eV lower.", "As a test of the program alone, VASP made r²SCAN+rVV10 single points on the same structures for 1099 steps of smaller fragments without spin. Its barriers differed from our DFT code's by a mean 0.004 eV (0.6% of their mean size), and by at most 0.03."], "outcome": "The top is a saddle that was converged on DFT's forces, with a negative curvature along its mode. DFT relaxations from its two sides gave the structures before and after it. Those could stop at 0.05 eV/Å, so either may be a shelf and no true minimum.", "top_above_the_reactants_eV": {"rev-vdW-DF2": 0.88, "r²SCAN+rVV10": 0.87, "optB88-vdW": 0.92, "RPBE": 0.95, "range": "0.08 eV, 9% of their mean size (0.05 eV without RPBE)"}, "top_above_the_free_molecule_eV": {"rev-vdW-DF2": -0.45, "r²SCAN+rVV10": -0.85, "optB88-vdW": -0.48, "RPBE": 0.27, "range": "1.12 eV, 219% of their mean size (0.40 eV without RPBE)", "signs": "differ, but only by RPBE's"}, "reaction_energy_eV": {"rev-vdW-DF2": 0.74, "r²SCAN+rVV10": 0.71, "optB88-vdW": 0.8, "RPBE": 0.79, "range": "0.09 eV, 12% of their mean size (0.09 eV without RPBE)", "signs": "agree"}, "rates": {"about": "By transition-state theory, at kT/h over the highest in free energy of the top and the two sides, with no tunnelling, diffusion or count of equivalent paths. Where two fragments meet, a constant is per site, and is to be multiplied by both coverages. The adsorbate's atoms vibrate harmonically on a rigid slab, with imaginary modes and those under 50 cm⁻¹ raised to that, which understates the entropy of what is loosely bound.", "°C": [200, 300, 400], "forward": {"rev-vdW-DF2_zero_point_change_to_the_top_eV": -0.03, "rev-vdW-DF2_prefactor_over_the_top_at_300_°C_per_s": "4.1e+12", "log10_rate_constant_per_s": {"rev-vdW-DF2": [3.5, 5.1, 6.3], "r²SCAN+rVV10": [3.6, 5.2, 6.3], "optB88-vdW": [3.1, 4.8, 6.0], "RPBE": [2.8, 4.5, 5.8], "range": [0.8, 0.7, 0.5], "range_without_RPBE": [0.5, 0.4, 0.3]}}, "backward": {"rev-vdW-DF2_zero_point_change_to_the_top_eV": -0.01, "rev-vdW-DF2_prefactor_over_the_top_at_300_°C_per_s": "2.6e+12", "log10_rate_constant_per_s": {"rev-vdW-DF2": [10.9, 11.2, 11.4], "r²SCAN+rVV10": [10.7, 11.0, 11.2], "optB88-vdW": [11.2, 11.4, 11.6], "RPBE": [10.8, 11.1, 11.3], "range": [0.5, 0.4, 0.4], "range_without_RPBE": [0.5, 0.4, 0.4]}}, "from_the_gas": {"about": "Of an ideal gas that is trapped at every collision, and then either leaves or takes this step, on 15 sites a nm².", "collisions_per_site_and_s_at_10_Pa": [8800.0, 8000.0, 7400.0], "log10_chance_per_collision": {"rev-vdW-DF2": [0.0, -0.1, -0.2], "r²SCAN+rVV10": [0.0, 0.0, 0.0], "optB88-vdW": [0.0, -0.1, -0.1], "RPBE": [-6.4, -5.7, -5.2], "range": [6.4, 5.7, 5.2], "range_without_RPBE": [0.0, 0.1, 0.2]}}}, "in_rev-vdW-DF2": {"apart": {"AlF3*": "Al to 3 Rh; F to 1 Rh (×2)", "AlF2*": "Al to 4 Rh; F to 1 Rh", "F*": "F to 2 Rh"}, "along_the_path": {"before": {"eV_against_the_top_on_the_structures_mesh": -0.82, "parting_Al1–F4_Å": 1.73, "bonded": "Al to 3 Rh; F to 1 Rh"}, "top": {"eV_against_the_top_on_the_structures_mesh": 0.0, "parting_Al1–F4_Å": 2.46, "bonded": "Al to 3 Rh; F to 1 Rh; F to 2 Rh"}, "after": {"eV_against_the_top_on_the_structures_mesh": -0.12, "parting_Al1–F4_Å": 3.27, "bonded": "Al to 4 Rh; F to 1 Rh; F to 2 Rh"}}, "at_the_top": {"bonds_to_the_slab_Å": {"Al1–Rh(s)": [2.47, 2.63, 3.03], "F2–Rh(s)": [2.37], "F4–Rh(s)": [2.12, 2.29]}, "own_bonds_Å": {"Al1–F2": 1.72, "Al1–F3": 1.66}, "bader_charge_e": -0.08, "bader_charges_e": {"Al1": 2.27, "F2": -0.83, "F3": -0.86, "F4": -0.66}, "work_function_eV": {"clean": 5.37, "with_it": 6.08}, "d_band_centre_of_the_bonded_atoms_when_clean_eV": -1.69, "largest_move_of_a_slab_atom_Å": 0.07, "wavenumbers_cm-1": "177i 46 76 83 105 129 166 187 298 353 647 828", "structure_Å": "Al1 0.00 0.00 2.03; F2 -0.58 1.59 2.30; F3 0.42 -0.80 3.42; F4 -2.35 -0.65 1.74; Rh(s) -1.14 -0.85 0.01; Rh(s) -1.20 1.94 0.04; Rh(s) 1.52 -0.78 0.03; Rh(s) -3.91 -0.81 0.06"}}, "notes": ["No barrier was sought between the gas and its adsorbed state."], "run_times": ["a search for a fragment's poses with the learned potential PET-MAD (84 atoms): 1,037 s on 16 vCPUs (Intel Xeon).", "a search for a step's saddles with the learned potential PET-MAD (84 atoms): 1,013 s on 16 vCPUs (AMD EPYC).", "rev-vdW-DF2 search for a saddle and its ends in our DFT code, with the learned potential PET-MAD choosing the steps (84 atoms): 1,425 s on 16 vCPUs (Intel Xeon).", "rev-vdW-DF2 relaxation of a slab in our DFT code (80 atoms): 67 s on 16 vCPUs (Intel Xeon).", "rev-vdW-DF2 single point on a slab in our DFT code, with a search for lower electronic states, 3 runs (80 to 84 atoms): 36 to 642 s each on 16 vCPUs (AMD EPYC, Intel Xeon).", "r²SCAN+rVV10 single point on a slab in our DFT code, with a search for lower electronic states, 2 runs (80 to 84 atoms): 157 to 424 s each on 16 vCPUs (AMD EPYC, Intel Xeon).", "optB88-vdW single point on a slab in our DFT code, with a search for lower electronic states, 2 runs (80 to 84 atoms): 94 to 129 s each on 16 vCPUs (AMD EPYC, Intel Xeon).", "RPBE single point on a slab in our DFT code, with a search for lower electronic states, 2 runs (80 to 84 atoms): 47 to 153 s each on 16 vCPUs (AMD EPYC, Intel Xeon).", "searches for saddles and their ends with a learned potential, and not DFT (84 atoms): 18 s on one shared H100.", "rev-vdW-DF2 force constants of an adsorbate by finite differences in our DFT code (84 atoms): 429 s on 16 vCPUs (AMD EPYC)."]}